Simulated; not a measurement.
{"fragment": "CH3", "formula": "CH3", "covered_by": "CH3*, 8 in the cell, or 8.2 a nm²", "face": "CsCl-type RuSi(110)", "about": "Part of a network of reactions for the thermal atomic layer deposition of RuSi on itself. The slab was cut from the crystal at rev-vdW-DF2's lattice (a = 2.931 Å), and is 6.3 Å thick, with its lowest 50% of atoms held and Ru and Si outermost. In rev-vdW-DF2 it had the lowest surface energy of 8 endings of 5 low-index faces that aren't polar, each in its smallest cell, at chemical potentials midway between those of the film's equilibria with its two neighbouring solids. In rev-vdW-DF2's tests of this slab with Cl, CO and an adatom, a finer k-mesh than the energies' moved an energy of adsorption by up to 0.03 eV (1.5%), a wider cell (where the site was the same) by 0.02 eV (1.1%), and more held layers by 0.04 eV (2.2%), where the percentages are of those energies' mean size. The film is taken to be this form of the crystal, though it may grow in another, or be amorphous.", "method": "Plane-wave PAW DFT in our DFT code. rev-vdW-DF2 made the structures and vibrations, from starts that learned potentials proposed, and r²SCAN+rVV10, optB88-vdW and RPBE are single points on those structures. optB88-vdW is close kin to rev-vdW-DF2, so their agreement shows little. RPBE has no dispersion, so it binds large fragments too weakly, to the slab and to each other. A star marks what is adsorbed. Energies are electronic, with no zero-point energy unless they say so. PET-MAD ran with D3 dispersion. The slab is Ru32Si32, with its lowest 32 atoms held, in a cell of 0.97 nm² by 22.5 Å, with a dipole correction. Its k-mesh is 2×2 shifted for structures and 3×3 for energies, which are extrapolated from a Gaussian smearing of 0.2 eV. Each energy had a search for lower electronic states. rev-vdW-DF2's also tested for a magnet, and the other methods have spin only where it found one. In a bond or a structure the slab's atoms are marked (s) and the layer's (l), and z is from the slab's highest atom under the layer alone. Atoms count as bonded within 1.22 times the sum of their covalent radii plus 0.1 Å, and hollows of different stacking aren't told apart. Wavenumbers are with the slab held still, so by the reduced mass the stretch of a bond to one of its atoms is too low, by up to about half where that atom is much the lighter. The layer is held still too, so the stretch of a heavy atom's bond to one of its light atoms can be several times too low. The layer's copies are spectators, and whatever the equation names is added to them. Every structure has that same count, which stay whole on the slab but are arranged anew, and its energy is taken against the layer alone, as its own search arranged it, which needn't be the lowest way. What is added can squeeze the spectators into the rest of a small cell, which can cost more than on a wide face at this coverage. Only a metal atom that is added, bare or in a complex, may bond to spectators, and not if one of its ligands is their like. Any other bond to one counts as another species, and so as another step. Whether such a layer would form, or last at a process's temperature, isn't tested here.", "the_layer_alone_in_rev-vdW-DF2": {"copies_by_their_bonds": {"C to 1 Ru": 4, "C to 1 Si": 4}, "it_rebuilds_the_face": "It moves atoms of the slab by up to about 0.8 Å."}, "known_errors": ["Against 9 binding energies of H, O and small molecules on Ru, Rh and Ir, derived from measurements, the mean absolute error was 0.33 eV (29% of the mean size) in rev-vdW-DF2, 0.49 (43%) in r²SCAN+rVV10, 0.33 (29%) in optB88-vdW and 0.29 (25%) in RPBE. In rev-vdW-DF2, all of them were too strong. RPBE's error is mostly that of NH₃ and two alkanes, which it binds too weakly or not at all. In rev-vdW-DF2, 7 differences between them of over 0.2 eV (0.61 on average) were 25% off, and 100% had the right sign. So rev-vdW-DF2 missed our pass mark (0.2 eV and 25%, with differences under 50% off and 85% right in sign). Trends between faces are barely tested. No measured case had a halogen, a precursor or a large ligand, or was on Mo or a compound.", "That check is of clean faces. Among spectators only two values were checked, water's binding among O on Ru and CO's barrier to burning among O on Rh (with 0.44 of a layer, against the measured 0.5), and the mean absolute error was 0.18 eV (20% of the mean size) in rev-vdW-DF2, 0.33 (37%) in r²SCAN+rVV10, 0.18 (21%) in optB88-vdW and 0.27 (30%) in RPBE. These are too few for a pass.", "A lower arrangement may exist. A fragment that is no step's reactant has seldom had such a start.", "Of 161 random states and tops on covered faces, a search twice as long from another seed found one lower by over 0.1 eV for 29 (18%), by 1.12 eV at most, and only a higher one for 25. It found one for 1 of the 2 that had none.", "In 14 random cases with no spin in the narrower cells, VASP's r²SCAN+rVV10 gave the saddles' heights over their two ends within 0.008 eV of this program's on average (1.0% of their mean size), and 0.04 eV at worst."], "search": "The learned potential PET-MAD relaxed 128 starts, and then 64 changes to the lowest. Some were set aside, as a spectator broke up (15 starts); a spectator rose out of contact with the slab (8 starts); two spectators came within bonding distance (3 starts). Another learned potential relaxed the lowest again. DFT relaxed 6 of the proposed structures.", "reaction": "CH3(g) → CH3*", "its_energy_eV": {"covered": {"rev-vdW-DF2": -0.92, "r²SCAN+rVV10": -0.88, "optB88-vdW": -0.94, "RPBE": -0.04, "range": "0.90 eV, 129% of their mean size (0.06 eV without RPBE)", "signs": "agree"}, "clean": {"rev-vdW-DF2": -1.84, "r²SCAN+rVV10": -1.68, "optB88-vdW": -1.8, "RPBE": -1.34}}, "rise_from_the_clean_face_eV": {"rev-vdW-DF2": 0.92, "r²SCAN+rVV10": 0.8, "optB88-vdW": 0.86, "RPBE": 1.29, "range": "0.49 eV, 51% of their mean size (0.12 eV without RPBE)", "signs": "agree"}, "in_rev-vdW-DF2": {"bonded": "C to 1 Ru", "bonded_on_the_clean_face": "C to 1 Ru", "bonds_to_the_slab_Å": {"C1–Ru(s)": [2.2]}, "own_bonds_Å": {"C1–H2": 1.1, "C1–H3": 1.09, "C1–H4": 1.1}, "bader_charge_e": -0.27, "bader_charges_e": {"C1": -0.21, "H2": -0.02, "H3": -0.01, "H4": -0.03}, "work_function_eV": {"the_layer_alone": 4.51, "with_it": 4.35}, "wavenumbers_cm-1": "197 210 370 411 663 715 1144 1416 1425 2949 3013 3052", "to_the_nearest_spectators_Å": ["H4–H(l) 1.94", "H3–H(l) 2.02", "H3–H(l) 2.06"], "structure_Å": "C1 0.00 0.00 1.35; H2 -1.01 -0.11 1.77; H3 0.51 0.83 1.85; H4 0.55 -0.92 1.59; Ru(s) -0.19 0.55 -0.78; H(l) 0.52 -2.86 1.64; H(l) 2.46 0.35 1.66; H(l) 0.21 2.82 2.32"}, "notes_on_the_results": {"doubts": ["CH3*, with the layer, moves an atom of the slab by about 0.94 Å, so it doesn't simply lie on the face as that was cut."]}, "run_times": ["a search for a fragment's layers with the learned potential PET-MAD (120 atoms): 3,605 s on 16 vCPUs (AMD EPYC).", "anneals by molecular dynamics, and relaxations with a learned potential, and not DFT, 2 runs (96 to 100 atoms): 104 to 115 s each on one shared H100.", "relaxations with a learned potential, and not DFT, 3 runs (96 to 100 atoms): 1 to 2 s each on one shared H100.", "rev-vdW-DF2 relaxation of a slab in our DFT code, 15 runs (96 to 100 atoms): 44 to 201 s each on 16 vCPUs (AMD EPYC, Intel Xeon).", "rev-vdW-DF2 single point on a slab in our DFT code, with a search for lower electronic states, 5 runs (96 to 100 atoms): 24 to 443 s each on 16 vCPUs (AMD EPYC, Intel Xeon).", "a search for a fragment's poses with the learned potential PET-MAD (68 atoms): 98 s on 16 vCPUs (AMD EPYC).", "a search for a fragment's poses among spectators with the learned potential PET-MAD (100 atoms): 660 s on 16 vCPUs (Intel Xeon).", "r²SCAN+rVV10 single point on a slab in our DFT code, with a search for lower electronic states, 2 runs (96 to 100 atoms): 106 to 233 s each on 16 vCPUs (AMD EPYC, Intel Xeon).", "optB88-vdW single point on a slab in our DFT code, with a search for lower electronic states, 2 runs (96 to 100 atoms): 31 to 43 s each on 16 vCPUs (AMD EPYC).", "RPBE single point on a slab in our DFT code, with a search for lower electronic states, 2 runs (96 to 100 atoms): 34 to 38 s each on 16 vCPUs (AMD EPYC, Intel Xeon).", "rev-vdW-DF2 force constants of an adsorbate by finite differences in our DFT code (100 atoms): 211 s on 16 vCPUs (AMD EPYC)."]}